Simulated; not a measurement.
{"material": "amorphous SiO₂/largely crystalline HfO₂ with an oxide layer of 75% Mo and 25% Dy", "family": "dipole layers between amorphous silica and largely crystalline hafnia", "design": {"dopant": "Mo", "codopant": "Dy", "share": 25}, "added_cations_1e14_per_cm2": {"Dy": 1.81, "Mo": 5.44}, "method": "Learned potentials made this structure. NEP89 quenched the two films, and PET-MAD relaxed them, and then, with every mass set to 25 u, melted the middle of the stack at 5000 K, held it at 3200 K for 4.5 ps, cooled it to 1400 K in 9 ps and then to 100 K, and relaxed it. r²SCAN in our DFT code at 500 eV (PAW, Γ point, dipole correction) then relaxed it for up to 12 steps, towards 0.12 eV/Å. Atoms tagged 0 stayed where the potentials put them, and those tagged 2 moved as one body. The undoped stacks' and crystalline oxides' values were calculated beforehand in our DFT code, with the same PAW files. A threshold shift is the vacuum step of a blank, which is the same stack with a layer of HfO₂, less this stack's. The learned potential is poor for open 4f shells, so it melted Y in place of Dy, and only the DFT relaxation tells the two apart. There Dy is trivalent, with its 4f electrons held in the core, so their levels are left out of the gap.", "check_against_measurements": "This method missed its check: for six elements, differences between mean shifts were 0.32 V off, where 0.25 was allowed and predicting no change gives 0.44. That supports a large change's direction, and not its size. The other quantities are unchecked. Measured with Dy alone, in other stacks: about −0.25 V from a 1 nm cap, of which an unknown share reached the interface (Van Elshocht et al., Journal of Vacuum Science and Technology B 27, 209, 2009). No measured shift was compared for Mo.", "limits": "There is no silicon channel, gate metal or fixed charge, and the layer was put at the interface by hand. The potentials have no explicit long-range electrostatics. PET-MAD's energies favour large dipoles more than r²SCAN's do, so it probably exaggerates differences between layers. The slab's free faces can set its gap. The melt's height is fixed by an assumed volume for each oxide, which the added thickness mostly repeats.", "note": "This is one small glass. Its step scatters from glass to glass by 0.6 to 1.2 V, depending on the layer, so only the mean of many is a prediction. A state's shares are as our DFT code divides it among the atoms, and another division would give other shares.", "caution": "Some of these results are doubtful; see the notes after them.", "zero_of_the_shifts": "The blank only adds HfO₂ to HfO₂, which should shift nothing, yet its vacuum step lies 0.26 ± 0.05 V from that of the stack with no layer, for an unknown cause. So the zero of these shifts is unsure by about that much, and those from the blank were mostly more negative than the measured ones. This layer's mean shift is negative from the blank and positive from the stack with no layer, so the calculation doesn't show which way it moves a threshold.", "threshold_shift_of_all_cells_V": {"mean": -0.153, "standard_error": 0.077, "cells": 123, "mean_from_the_stack_with_no_layer": 0.105}, "r2SCAN": {"vacuum_step_hafnia_less_silica_eV": -0.965, "slab_gap_eV": 2.291, "highest_filled_state_shares": {"O": 0.95, "Si": 0.0, "Hf": 0.05, "Mo": 0.0, "Dy": 0.0}, "lowest_empty_state_shares": {"O": 0.4, "Si": 0.01, "Hf": 0.01, "Mo": 0.58, "Dy": 0.0}, "threshold_shift_V": -0.374, "largest_force_left_eV_per_angstrom": 1.251, "dopants": {"Dy": {"effective_coordination_number": 6.1, "oxygen_bond_angstrom": 2.28, "share_of_its_oxygens_on_Si": 0.09, "share_of_its_oxygens_on_Hf": 0.36}, "Mo": {"effective_coordination_number": 3.95, "oxygen_bond_angstrom": 1.798, "share_of_its_oxygens_on_Si": 0.12, "share_of_its_oxygens_on_Hf": 0.44}}, "Si_O_Si_bridges": 46, "oxygens_on_one_Si": 4, "O_O_bonds": 0}, "structure_from_the_learned_potentials": {"cell_angstrom": [10.5, 10.5, 31.0], "elements": "O Si O O O O Si O O O Si O O O Si O O Si O Si O Si O O O Si O Si Si O Si Si O O O O Si O O O O O Si O O O O O Si Si Si Si O O O O O O O O Si O O Si Si Si O O Si O Si O Hf O O O Hf Hf Hf O O O Hf Hf O O O Hf Hf O O Hf O O O O Hf O O Hf Hf Hf O O O O O O Hf O Hf O O O O O Hf O Hf Hf O Hf O Hf O O O O O O Hf O Hf O O O O O Hf Hf O O O O O O O Mo Mo O O O Dy O O O O Mo O O Dy O O Mo Mo O O O Mo O O O O", "tags": "10101111011001011011101010001011110111000010000100101010010000010110110022222221112212211212111112211222112221112121212121212121221122121211121111111111111111111111111111111", "positions_angstrom": [[6.947, 0.983, 15.743], [9.276, 6.598, 9.055], [2.088, 10.35, 11.193], [2.996, 5.014, 5.338], [8.526, 0.053, 10.887], [8.425, 8.208, 12.248], [0.18, 4.995, 12.803], [10.281, 10.198, 12.636], [1.563, 6.036, 7.069], [9.304, 5.817, 12.993], [1.007, 0.63, 12.108], [9.256, 2.443, 7.622], [2.486, 1.594, 9.062], [3.397, 8.126, 13.709], [8.118, 1.306, 7.511], [7.644, 10.382, 13.418], [6.758, 6.001, 12.277], [5.619, 5.34, 8.609], [4.26, 1.304, 11.043], [3.142, 0.514, 10.135], [0.783, 6.598, 18.233], [3.418, 9.474, 7.592], [4.108, 5.861, 12.525], [8.483, 7.932, 8.536], [5.455, 1.447, 13.477], [4.455, 5.193, 6.041], [5.246, 6.572, 5.678], [1.819, 4.564, 6.405], [5.355, 2.061, 11.988], [4.248, 5.209, 7.699], [1.637, 2.797, 14.028], [0.061, 3.166, 10.398], [1.481, 5.898, 13.168], [8.993, 2.746, 10.328], [0.328, 7.123, 9.001], [8.66, 6.253, 10.493], [8.708, 9.812, 12.329], [0.303, 4.502, 11.267], [0.644, 3.569, 8.91], [4.739, 2.2, 7.755], [10.146, 8.079, 6.627], [4.772, 8.794, 7.016], [8.257, 6.604, 12.018], [6.522, 4.073, 8.09], [7.016, 1.912, 6.477], [3.622, 9.763, 9.195], [6.17, 6.789, 8.137], [6.812, 1.896, 11.376], [5.922, 2.996, 6.999], [5.887, 7.631, 6.763], [7.961, 1.491, 10.384], [8.675, 8.676, 7.111], [1.704, 1.314, 13.411], [8.685, 10.321, 7.16], [0.674, 1.899, 11.159], [0.257, 4.085, 6.302], [2.465, 3.141, 6.926], [9.83, 4.168, 16.753], [2.119, 8.528, 7.445], [7.323, 1.287, 8.926], [10.026, 3.853, 7.756], [3.101, 0.407, 6.859], [5.366, 3.873, 5.739], [5.401, 5.224, 11.78], [0.922, 7.451, 7.508], [6.428, 0.479, 14.349], [5.223, 3.66, 12.105], [9.201, 5.213, 8.156], [2.973, 5.394, 13.577], [5.328, 5.379, 10.174], [3.167, 1.871, 7.607], [7.318, 8.254, 6.273], [9.699, 2.452, 24.132], [8.344, 9.456, 25.593], [3.094, 5.951, 25.603], [8.344, 5.951, 25.594], [9.712, 5.95, 24.126], [7.043, 4.199, 25.232], [9.712, 9.453, 24.124], [9.473, 5.936, 21.96], [6.856, 9.317, 21.585], [6.889, 5.902, 21.707], [1.797, 7.701, 25.233], [7.049, 7.702, 25.224], [4.422, 4.148, 20.127], [8.286, 0.716, 23.643], [5.894, 2.454, 25.661], [0.316, 2.621, 20.399], [8.019, 7.658, 21.5], [3.036, 4.194, 23.652], [3.609, 1.629, 19.778], [1.79, 0.704, 25.24], [3.962, 7.423, 19.876], [0.001, 7.674, 15.815], [3.297, 9.757, 19.489], [9.335, 9.475, 22.03], [2.462, 8.344, 18.474], [0.642, 2.452, 25.662], [5.565, 4.199, 23.848], [2.728, 0.679, 21.521], [2.893, 4.188, 21.59], [4.46, 5.952, 24.13], [0.316, 4.199, 23.85], [5.904, 5.957, 25.652], [1.592, 9.484, 21.942], [9.349, 2.462, 21.877], [3.048, 7.704, 23.648], [5.564, 0.706, 23.848], [4.448, 2.453, 24.139], [6.839, 2.675, 21.216], [5.33, 9.248, 20.042], [4.238, 5.971, 21.977], [5.905, 9.45, 25.654], [4.181, 9.454, 21.928], [5.575, 7.703, 23.836], [8.889, 0.348, 19.861], [7.043, 0.704, 25.231], [6.056, 0.642, 20.264], [4.459, 9.453, 24.132], [0.062, 9.511, 20.428], [3.086, 2.455, 25.621], [2.805, 7.786, 21.647], [8.287, 4.193, 23.644], [8.108, 4.26, 21.45], [0.653, 5.955, 25.657], [2.627, 4.575, 17.542], [3.093, 9.455, 25.604], [1.501, 4.261, 20.088], [0.316, 0.706, 23.849], [3.035, 0.715, 23.653], [5.401, 5.927, 20.228], [0.596, 9.187, 18.208], [1.791, 4.199, 25.239], [8.336, 2.454, 25.612], [9.407, 7.702, 20.036], [0.326, 7.702, 23.839], [1.394, 7.837, 20.197], [8.299, 7.704, 23.639], [7.809, 0.666, 21.485], [0.337, 5.992, 20.322], [1.725, 5.988, 21.825], [0.652, 9.449, 25.655], [4.206, 2.398, 22.042], [5.793, 2.428, 18.398], [3.245, 8.448, 16.601], [0.724, 2.302, 18.356], [8.533, 8.907, 17.348], [5.186, 2.369, 19.993], [4.309, 8.34, 15.109], [4.69, 3.59, 16.15], [5.052, 5.963, 17.974], [1.619, 2.573, 15.647], [6.747, 7.515, 17.49], [7.067, 4.582, 16.686], [3.335, 5.881, 15.108], [9.645, 1.24, 16.35], [9.513, 4.335, 19.919], [8.139, 4.376, 17.963], [5.95, 9.463, 18.118], [8.372, 2.636, 18.2], [7.592, 0.519, 17.702], [6.589, 7.562, 19.79], [5.63, 7.205, 15.506], [10.013, 7.737, 17.417], [4.015, 5.028, 16.695], [0.252, 3.62, 13.709], [1.05, 0.745, 20.281], [7.073, 4.772, 19.452], [0.147, 2.579, 16.751], [1.681, 2.511, 21.888], [2.869, 3.749, 13.611], [8.697, 6.335, 17.726], [5.313, 9.788, 14.734]]}, "structure_after_r2SCAN": {"cell_angstrom": [10.5, 10.5, 31.0], "elements": "O Si O O O O Si O O O Si O O O Si O O Si O Si O Si O O O Si O Si Si O Si Si O O O O Si O O O O O Si O O O O O Si Si Si Si O O O O O O O O Si O O Si Si Si O O Si O Si O Hf O O O Hf Hf Hf O O O Hf Hf O O O Hf Hf O O Hf O O O O Hf O O Hf Hf Hf O O O O O O Hf O Hf O O O O O Hf O Hf Hf O Hf O Hf O O O O O O Hf O Hf O O O O O Hf Hf O O O O O O O Mo Mo O O O Dy O O O O Mo O O Dy O O Mo Mo O O O Mo O O O O", "tags": "10101111011001011011101010001011110111000010000100101010010000010110110022222221112212211212111112211222112221112121212121212121221122121211121111111111111111111111111111111", "positions_angstrom": [[6.995, 0.909, 15.733], [9.276, 6.598, 9.055], [2.156, 10.433, 11.242], [2.996, 5.014, 5.338], [8.597, 0.071, 10.87], [8.533, 8.236, 12.228], [0.126, 5.026, 12.766], [10.363, 10.3, 12.669], [1.563, 6.036, 7.069], [9.228, 5.797, 12.986], [1.101, 0.727, 12.171], [9.256, 2.443, 7.622], [2.486, 1.594, 9.062], [3.407, 8.411, 13.539], [8.118, 1.306, 7.511], [7.76, 10.421, 13.364], [6.711, 6.117, 12.266], [5.619, 5.34, 8.609], [4.349, 1.35, 10.975], [3.187, 0.54, 10.134], [0.311, 6.351, 18.233], [3.418, 9.474, 7.592], [4.062, 5.871, 12.429], [8.483, 7.932, 8.536], [5.466, 1.303, 13.426], [4.455, 5.193, 6.041], [5.246, 6.572, 5.678], [1.819, 4.564, 6.405], [5.426, 2.054, 11.987], [4.248, 5.209, 7.699], [1.61, 2.894, 14.095], [0.081, 3.186, 10.399], [1.425, 5.95, 13.086], [9.038, 2.721, 10.298], [0.328, 7.123, 9.001], [8.639, 6.266, 10.484], [8.827, 9.839, 12.307], [0.252, 4.558, 11.226], [0.644, 3.569, 8.91], [4.739, 2.2, 7.755], [10.146, 8.079, 6.627], [4.772, 8.794, 7.016], [8.245, 6.644, 12.0], [6.522, 4.073, 8.09], [7.016, 1.912, 6.477], [3.622, 9.763, 9.195], [6.17, 6.789, 8.137], [6.913, 1.975, 11.424], [5.922, 2.996, 6.999], [5.887, 7.631, 6.763], [7.988, 1.489, 10.375], [8.675, 8.676, 7.111], [1.813, 1.408, 13.473], [8.685, 10.321, 7.16], [0.739, 1.978, 11.216], [0.257, 4.085, 6.302], [2.465, 3.141, 6.926], [9.691, 4.277, 16.535], [2.119, 8.528, 7.445], [7.323, 1.287, 8.926], [10.026, 3.853, 7.756], [3.101, 0.407, 6.859], [5.366, 3.873, 5.739], [5.407, 5.219, 11.795], [0.922, 7.451, 7.508], [6.533, 0.43, 14.313], [5.269, 3.659, 12.226], [9.201, 5.213, 8.156], [2.923, 5.508, 13.523], [5.373, 5.289, 10.182], [3.167, 1.871, 7.607], [7.318, 8.254, 6.273], [9.743, 2.47, 24.117], [8.388, 9.474, 25.578], [3.138, 5.97, 25.587], [8.388, 5.969, 25.579], [9.756, 5.969, 24.11], [7.086, 4.217, 25.216], [9.756, 9.471, 24.108], [9.532, 6.0, 21.958], [6.928, 9.349, 21.673], [6.964, 5.947, 21.688], [1.841, 7.72, 25.217], [7.093, 7.72, 25.208], [4.546, 4.208, 20.103], [8.33, 0.734, 23.627], [5.938, 2.472, 25.645], [0.384, 2.642, 20.396], [8.102, 7.723, 21.5], [3.08, 4.212, 23.636], [3.619, 1.735, 19.69], [1.833, 0.722, 25.224], [4.122, 7.518, 19.846], [-0.013, 7.552, 15.818], [3.334, 9.822, 19.556], [9.424, 9.497, 22.003], [2.719, 8.387, 18.453], [0.686, 2.47, 25.647], [5.609, 4.218, 23.832], [2.778, 0.695, 21.462], [2.997, 4.188, 21.56], [4.504, 5.97, 24.115], [0.36, 4.218, 23.834], [5.948, 5.975, 25.637], [1.632, 9.435, 21.807], [9.406, 2.443, 21.894], [3.092, 7.722, 23.633], [5.608, 0.724, 23.832], [4.491, 2.471, 24.124], [6.935, 2.739, 21.161], [5.446, 9.301, 20.159], [4.307, 6.016, 21.928], [5.949, 9.469, 25.638], [4.215, 9.472, 21.938], [5.618, 7.722, 23.821], [8.921, 0.395, 19.849], [7.086, 0.723, 25.216], [5.998, 0.697, 20.486], [4.503, 9.472, 24.116], [0.124, 9.523, 20.366], [3.129, 2.473, 25.605], [2.87, 7.75, 21.602], [8.33, 4.211, 23.628], [8.168, 4.29, 21.445], [0.696, 5.974, 25.641], [2.772, 6.062, 17.778], [3.137, 9.473, 25.589], [1.601, 4.278, 20.073], [0.36, 0.724, 23.833], [3.078, 0.734, 23.638], [5.552, 5.986, 20.197], [0.764, 9.049, 18.121], [1.835, 4.217, 25.223], [8.38, 2.472, 25.596], [9.495, 7.76, 20.023], [0.37, 7.721, 23.824], [1.552, 7.722, 20.007], [8.343, 7.722, 23.623], [7.857, 0.74, 21.502], [0.369, 5.977, 20.334], [1.787, 6.002, 21.836], [0.696, 9.467, 25.64], [4.27, 2.424, 22.009], [5.992, 2.258, 18.413], [3.364, 8.696, 16.457], [0.726, 2.48, 18.322], [8.594, 9.018, 17.378], [5.218, 2.407, 19.959], [4.307, 8.285, 14.961], [4.201, 4.067, 16.504], [5.373, 6.18, 18.03], [1.512, 2.723, 15.714], [6.736, 7.836, 17.455], [6.833, 4.299, 16.664], [3.289, 6.263, 14.952], [9.676, 1.221, 16.317], [9.596, 4.323, 19.989], [8.04, 4.487, 17.796], [5.989, 9.684, 18.251], [8.576, 2.754, 18.082], [7.678, 0.672, 17.75], [6.735, 7.668, 19.807], [5.506, 7.008, 15.625], [10.009, 7.731, 17.414], [4.104, 5.702, 16.713], [0.236, 3.659, 13.658], [1.104, 0.775, 20.21], [7.155, 4.759, 19.417], [-0.01, 2.675, 16.762], [1.748, 2.516, 21.853], [2.845, 3.884, 13.748], [8.42, 6.348, 17.493], [5.63, 9.534, 14.729]]}, "notes_on_the_results": {"known_limit": "Where our DFT code holds a lanthanide's 4f shell in the core, it uses pslibrary's PAW files with an added f projector. That projector was set by agreement with VASP, so a repeat in VASP isn't wholly independent. "}, "run_times": ["melt and quench of 2 cells with the learned potential PET-MAD, 64 runs (173 atoms): 3,286 to 8,444 s each on 4 vCPUs (AMD EPYC, Intel Xeon).", "r²SCAN relaxation in our DFT code, 126 runs (173 atoms): 131 to 970 s each on 16 vCPUs (AMD EPYC, Intel Xeon).", "HSE06 single point in our DFT code, 4 runs (173 atoms): 811 to 1,374 s each on 16 vCPUs (AMD EPYC, Intel Xeon)."]}